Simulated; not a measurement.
{"material": "amorphous Si₈₇Sr₁₃ oxide", "family": "silicate glasses and oxynitrides", "design": {"base": "Si", "second": "Sr", "second_percent": 13, "third": null, "third_percent": 0, "fourth": null, "fourth_percent": 0, "nitrogen": 0}, "nominal_atomic_percent": {"O": 65.16, "Si": 30.31, "Sr": 4.53}, "method": "One cell of this glass, which learned potentials quenched from the melt and DFT then relaxed. One cell's values scatter about the glass's. Springs kept the hot anions from pairing. So fast a quench leaves more disorder than a real glass has, and the composition may really crystallise or unmix. VASP then calculated the cells in r²SCAN+rVV10 at one k-point, without spin. A cell counts as relaxed if no force is over 0.15 eV/Å. A learned potential proposes how the ions follow a strain or a field, and directions in which it slides are pinned. That can leave one cell's modulus a fifth too high. The moduli are Voigt's averages, an upper bound. Neighbours are counted within 1.32 times the cation's usual distance to its three nearest anions, and their means are over the cations. The mean bond length averages each kind of bond's median. The formation energy is from the elements' crystals and molecules, whose runs had their own cutoff and k-meshes, with no correction. The electrons' responses are plain r²SCAN's. The spectrum is of independent electrons on a finer mesh, with the empty bands raised by HSE06's shift. Tauc's line is fitted where α is 30,000 to 200,000 per cm, and no gap is given where it ends well below the cells' lowest transitions. The index is at 633 nm, from ε∞ in a finite field, with that spectrum's dispersion.", "check_against_measurements": {"summary": "Against measurements on dense films and bulk glasses of oxides and oxynitrides, this method's mean error, and its root-mean-square error in a change, were: density 1% low and 5% (45 cases); Young's modulus 18% low and 21% (29 cases); index 1% high and 3% (34 cases); dielectric constant κ 3% low and 37% (76 cases); Tauc gap 13% low and 23% (31 cases, and 1 with no value). Over amorphous materials of all sorts, they were 1% high and 2% for 50 bond lengths, and 1% high and 13% for 53 coordination numbers. No formation energy or thermal conductivity was compared.", "properties": {"density": {"bar": "met", "least_change_taken_as_resolved": "12%"}, "Young's modulus": {"bar": "missed, with an error in a change of 21% (23% among films), against a bar of 11% and 64% for predicting no change", "least_change_taken_as_resolved": "26%"}, "refractive index": {"bar": "missed, with an error in a change of 4.1% among films, against a bar of 3.5% and 19% for predicting no change", "least_change_taken_as_resolved": "7%"}, "dielectric constant κ": {"bar": "missed, with an error in a change of 37% (45% among films), against a bar of 15% and 90% for predicting no change", "least_change_taken_as_resolved": "57%"}, "Tauc gap": {"bar": "missed, with an error in a change of 23%, against a bar of 9% and 39% for predicting no change", "least_change_taken_as_resolved": "26%"}, "mean bond length": {"bar": "missed, with an error in a change of 2.7% among films, against a bar of 2% and 22% for predicting no change", "least_change_taken_as_resolved": "4%"}, "mean coordination number": {"bar": "missed, with an error in a change of 13% (15% among films), against a bar of 10% and 69% for predicting no change", "least_change_taken_as_resolved": "17%"}}}, "atoms_in_the_cell": {"O": 64, "Si": 30, "Sr": 4}, "density_g_per_cm3": 2.608, "youngs_modulus_gpa": 56.282, "mean_coordination": 4.206, "mean_bond_length_angstrom": 1.796, "formation_energy_ev_per_atom": -3.038, "bulk_modulus_gpa": 39.316, "shear_modulus_gpa": 22.309, "failures": [], "structure_from_the_learned_potential": {"cubic_cell_side_angstrom": 11.238, "positions_angstrom": {"O": [[6.974, 2.788, 5.16], [0.666, 2.401, 6.491], [6.831, 9.45, 8.886], [10.574, 2.843, 1.719], [2.199, 2.487, 0.955], [1.509, 8.214, 10.927], [7.936, 4.506, 6.79], [3.04, 11.195, 5.373], [4.712, 0.223, 9.893], [1.658, 1.295, 9.852], [3.153, 8.159, 1.75], [8.162, 0.527, 9.122], [3.829, 6.242, 6.469], [4.77, 10.8, 3.386], [5.449, 4.207, 3.491], [6.627, 2.038, 2.688], [4.903, 1.6, 0.848], [10.515, 8.841, 5.995], [4.669, 1.896, 4.572], [4.168, 6.769, 9.05], [9.927, 6.859, 0.761], [3.705, 6.783, 3.933], [0.433, 7.209, 7.737], [8.93, 4.425, 4.332], [9.383, 0.525, 2.61], [9.733, 6.695, 3.342], [9.85, 1.78, 10.682], [1.609, 7.447, 5.392], [10.649, 0.12, 5.929], [7.376, 1.779, 0.107], [10.969, 4.758, 7.342], [2.949, 11.159, 0.706], [2.7, 1.137, 3.096], [4.799, 4.401, 8.037], [3.981, 1.933, 7.98], [6.314, 6.499, 7.458], [0.591, 0.537, 1.767], [9.378, 2.4, 5.966], [5.538, 8.385, 2.774], [1.814, 5.966, 1.07], [10.375, 6.022, 9.595], [2.254, 4.076, 7.594], [9.448, 9.095, 2.183], [10.544, 10.099, 8.34], [7.691, 6.574, 5.162], [0.55, 7.91, 2.263], [4.943, 6.147, 1.7], [6.111, 0.405, 7.589], [1.668, 9.441, 6.99], [9.035, 6.721, 7.43], [8.667, 10.762, 0.307], [3.86, 8.747, 5.726], [3.061, 3.583, 9.919], [9.328, 4.393, 0.066], [7.251, 10.361, 2.595], [8.361, 10.395, 6.845], [7.796, 6.423, 10.456], [1.248, 4.603, 5.121], [11.119, 1.902, 4.023], [0.516, 3.623, 10.654], [5.353, 10.17, 0.84], [3.711, 10.541, 7.807], [6.182, 3.965, 0.982], [7.384, 5.765, 2.62]], "Si": [[3.238, 7.266, 5.396], [3.099, 9.983, 6.433], [3.545, 3.436, 8.341], [10.197, 7.686, 2.104], [10.704, 1.42, 2.546], [8.697, 10.481, 1.902], [10.435, 6.146, 7.984], [10.346, 3.165, 0.099], [7.703, 6.113, 6.741], [4.772, 6.02, 7.784], [8.51, 0.863, 10.622], [0.991, 4.004, 6.546], [1.864, 2.653, 10.579], [9.236, 5.968, 10.811], [5.912, 2.724, 3.986], [3.806, 0.619, 4.126], [2.135, 1.007, 1.607], [10.775, 1.668, 5.62], [8.332, 3.52, 5.582], [4.68, 0.513, 8.296], [5.723, 9.942, 2.431], [1.727, 7.574, 1.133], [6.305, 2.359, 1.126], [9.982, 10.186, 6.876], [6.001, 5.028, 2.19], [8.407, 5.907, 3.868], [0.68, 8.231, 6.478], [4.29, 7.369, 2.556], [7.381, 10.7, 8.125], [4.487, 0.171, 0.222]], "Sr": [[0.691, 4.817, 2.929], [1.887, 6.008, 9.838], [6.015, 7.871, 10.261], [1.243, 10.242, 9.555]]}}, "structure_relaxed_by_dft": {"cubic_cell_side_angstrom": 11.218, "positions_angstrom": {"O": [[6.877, 2.915, 5.177], [0.614, 2.444, 6.506], [6.803, 9.483, 8.839], [10.642, 2.854, 1.735], [2.204, 2.463, 0.963], [1.475, 8.156, 10.898], [7.965, 4.509, 6.841], [3.023, 11.146, 5.334], [4.696, 0.237, 9.865], [1.642, 1.243, 9.877], [3.134, 8.187, 1.728], [8.163, 0.571, 9.082], [3.864, 6.176, 6.402], [4.76, 10.799, 3.34], [5.28, 4.189, 3.418], [6.61, 2.08, 2.701], [4.884, 1.576, 0.871], [10.485, 8.832, 5.969], [4.632, 1.896, 4.579], [4.103, 6.748, 9.005], [9.909, 6.873, 0.771], [3.618, 6.736, 3.878], [0.414, 7.263, 7.786], [8.884, 4.447, 4.352], [9.337, 0.581, 2.588], [9.601, 6.804, 3.375], [9.832, 1.808, 10.695], [1.584, 7.395, 5.436], [10.661, 0.127, 5.953], [7.344, 1.776, 0.104], [10.962, 4.84, 7.257], [2.951, 11.098, 0.708], [2.693, 1.173, 3.076], [4.791, 4.369, 8.029], [3.918, 1.907, 7.939], [6.296, 6.484, 7.508], [0.579, 0.503, 1.774], [9.302, 2.358, 5.903], [5.504, 8.363, 2.805], [1.877, 5.941, 1.083], [10.34, 5.989, 9.586], [2.219, 4.084, 7.642], [9.511, 9.136, 2.147], [10.475, 10.047, 8.332], [7.609, 6.554, 5.186], [0.566, 7.902, 2.275], [4.889, 6.149, 1.66], [6.109, 0.469, 7.56], [1.659, 9.446, 6.971], [9.004, 6.764, 7.435], [8.653, 10.758, 0.285], [3.834, 8.688, 5.694], [3.082, 3.531, 9.924], [9.31, 4.398, 0.108], [7.254, 10.317, 2.571], [8.336, 10.415, 6.796], [7.766, 6.408, 10.456], [1.396, 4.569, 5.105], [11.143, 1.869, 4.034], [0.534, 3.62, 10.632], [5.359, 10.127, 0.821], [3.758, 10.486, 7.761], [6.133, 3.964, 0.95], [7.307, 5.731, 2.652]], "Si": [[3.204, 7.206, 5.372], [3.1, 9.942, 6.404], [3.53, 3.415, 8.333], [10.19, 7.677, 2.13], [10.691, 1.428, 2.555], [8.702, 10.481, 1.883], [10.403, 6.179, 7.982], [10.343, 3.188, 0.137], [7.68, 6.111, 6.763], [4.747, 5.987, 7.763], [8.497, 0.888, 10.594], [1.004, 4.033, 6.527], [1.857, 2.624, 10.555], [9.214, 5.967, 10.823], [5.853, 2.758, 3.982], [3.794, 0.614, 4.105], [2.121, 0.956, 1.591], [10.738, 1.673, 5.62], [8.295, 3.543, 5.589], [4.673, 0.513, 8.264], [5.723, 9.91, 2.419], [1.712, 7.55, 1.142], [6.283, 2.361, 1.126], [9.949, 10.169, 6.855], [5.94, 5.024, 2.161], [8.358, 5.92, 3.882], [0.664, 8.231, 6.486], [4.25, 7.371, 2.531], [7.374, 10.731, 8.085], [4.487, 0.152, 0.215]], "Sr": [[1.622, 4.326, 2.837], [1.851, 5.974, 9.818], [6.003, 7.849, 10.161], [1.183, 10.166, 9.551]]}}, "run_times": ["melt and quench on the learned potential PET-MAD-S 1.6 (with VASP's single points, to correct its pressure), 6 runs (98 to 101 atoms): 4,332 to 8,133 s each on 4 vCPUs (AMD EPYC, Intel Xeon).", "r²SCAN+rVV10 relaxation in VASP, 6 runs (98 to 101 atoms): 291 to 2,433 s each on 16 vCPUs (AMD EPYC).", "r²SCAN response to a field in VASP, 4 runs (98 to 101 atoms): 625 to 1,760 s each on 16 vCPUs (AMD EPYC, Intel Xeon).", "r²SCAN+rVV10 force constants in VASP, 4 runs (98 to 101 atoms): 450 to 749 s each on 16 vCPUs (AMD EPYC, Intel Xeon).", "r²SCAN+rVV10 elastic constants in VASP, 6 runs (98 to 101 atoms): 711 to 1,321 s each on 16 vCPUs (AMD EPYC, Intel Xeon).", "HSE06 levels in VASP, 4 runs (98 to 101 atoms): 166 to 218 s each on 16 vCPUs (AMD EPYC).", "r²SCAN optical spectrum in VASP, 4 runs (98 to 101 atoms): 502 to 785 s each on 16 vCPUs (AMD EPYC).", "r²SCAN response to a field in VASP (again, by damped steps, as the Born charges had missed their sum rule), 2 runs (98 to 101 atoms): 1,184 to 2,618 s each on 16 vCPUs (AMD EPYC, Intel Xeon)."]}